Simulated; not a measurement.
{"formula": "Ca2CuIn3", "space_group": "Pmm2", "property": "Bader charges", "method": {"name": "r²SCAN, with Bader's analysis of the density", "program": "our DFT code", "known_error": "In our tests on over 100 crystals, our DFT code's and VASP's mean charges of an element differed by 0.01 e in the median, and by about 0.3 e at most, in perchlorates, where our DFT code's match a calculation with all the electrons."}, "notes": ["Sites are numbered by element in the order of the structure's list, and are given only where an element's atoms differ by 0.05 e or more.", "A Bader charge is not an oxidation state: in a salt it's usually smaller, and in an alloy it also counts how the atoms share the space.", "Our own script averages the atoms' charges, and gives any maximum of the density on a bond between two like atoms of a non-metal or metalloid to those atoms.", "Electrons between the atoms, as in an electride, count as an atom's unless the density has a maximum there."], "structure": {"cell": {"a": 3.714, "b": 4.786, "c": 8.364}, "sites": [["Ca", "1a", 0, 0, 0], ["Ca", "1b", 0, 0.5, 0.4695], ["Cu", "1c", 0.5, 0, 0.3082], ["In", "1c", 0.5, 0, 0.626], ["In", "1d", 0.5, 0.5, 0.1633], ["In", "1d", 0.5, 0.5, 0.817]], "relaxed_in": "r²SCAN", "starting_structure": "a calculated one from the Alexandria database"}, "values": {"mean_charges_e": {"Ca": 1.36, "Cu": -0.63, "In": -0.69}, "charges_of_unlike_sites_e": {"In1": -0.64, "In2": -0.73, "In3": -0.71}, "mean_basin_volumes_Å3": {"Ca": 14.9, "Cu": 23.2, "In": 31.9}}, "ground_state": {"method": "r²SCAN", "program": "our DFT code", "energy_above_hull_meV_per_atom": 56, "magnetic_order": "none"}, "notes_on_the_results": {"notes": ["The remaining notes are on the crystal's structure and ground state.", "Another structure of this formula, one from the Materials Project in space group Cm, lies 17 meV per atom below the crystal."]}, "run_times": {"this_property": ["Our DFT code, r²SCAN single point with Bader charges (6 atoms, 594 k-points): 66 s on 4 vCPUs (Intel Xeon)."]}}